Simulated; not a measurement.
{"step": "hfac* + NH3* → Hhfac* + NH2*", "abbreviations": {"Hhfac": "hexafluoroacetylacetone (enol), C5H2O2F6", "hfac": "hexafluoroacetylacetonate, C5HO2F6"}, "face": "Ru(0001)", "about": "Part of a network of reactions for the thermal atomic layer deposition of Ru on itself. The slab was cut from the crystal at rev-vdW-DF2's lattice (a = 2.711, c = 4.276 Å), and is 6.4 Å thick, with its lowest 50% of atoms held. In rev-vdW-DF2's tests of this slab with Cl, CO and an adatom, a finer k-mesh than the energies' moved an energy of adsorption by up to 0.01 eV (0.5%), a wider cell (where the site was the same) by 0.01 eV (0.6%), and more held layers by 0.07 eV (3.3%), where the percentages are of those energies' mean size.", "method": "Plane-wave PAW DFT in our DFT code. rev-vdW-DF2 made the structures and vibrations, from starts that learned potentials proposed, and r²SCAN+rVV10, optB88-vdW and RPBE are single points on those structures. optB88-vdW is close kin to rev-vdW-DF2, so their agreement shows little, and RPBE has no dispersion, so it binds large fragments too weakly. A star marks what is adsorbed. Each fragment is alone in its cell on a clean face, where a film that grows is crowded and rough. Energies are electronic, with no zero-point energy unless they say so. The slab is Ru100, with its lowest 50 atoms held, in a cell of 1.59 nm² by 25 Å, with a dipole correction. Its k-mesh is 2×2 shifted for structures and 3×3 shifted for energies, which are extrapolated from a Gaussian smearing of 0.2 eV. Each energy had a search for lower electronic states. rev-vdW-DF2's also tested for a magnet, and the other methods have spin only where it found one. Wavenumbers are with the slab held still, so by the reduced mass the stretch of a bond to one of its atoms is too low, by up to about half where that atom is much the lighter. Reactants and products are each at their lowest found, and apart, from runs that aren't among those timed here. Atoms count as bonded within 1.22 times the sum of their covalent radii plus 0.1 Å, and hollows of different stacking aren't told apart.", "search": "The learned potential PET-MAD began 18 scans and 40 guesses with the bonds half made, and refined the lowest, which it also tried at 24 other places. Another learned potential climbed from 32 copies of the lowest tops. DFT tried 3 of the lowest paths, and a lower one may exist. Moves between sites and conformers are taken to be faster than the step. One calculator jumped between all these structures, which is the likely cause of any warning on its trajectory's energy.", "known_errors": ["Against 15 barriers of small molecules on Ru, Rh, Ir and NiAl, derived from measurements (three are those of functionals that match molecular beams, one of them RPBE), the mean absolute error was 0.41 eV (46% of the mean size) in rev-vdW-DF2, 0.50 (55%) in r²SCAN+rVV10, 0.35 (39%) in optB88-vdW and 0.16 (18%) in RPBE. On average rev-vdW-DF2 put the 7 from the gas 0.56 eV (77%) too low, the 5 splittings on the surface 0.29 eV (31%) too low and the 3 recombinations 0.28 eV (22%) too high. In rev-vdW-DF2, 29 differences between them of over 0.2 eV (0.87 on average) were 58% off, and 86% had the right sign. So rev-vdW-DF2 missed our pass mark (0.2 eV and 25%, with differences under 50% off and 85% right in sign). RPBE met it. Trends between faces are barely tested. No measured case had a halogen, a precursor or a large ligand, or was on Mo or a silicide.", "A random 162 steps were searched again on PET-MAD alone, about three times as hard and from another seed. In rev-vdW-DF2 its top was over 0.1 eV lower (about 14% of a typical barrier) in 24, and that much higher in 11. Only 10 of the lower ones were converged saddles that lead to the products, and those were at most 0.5 eV lower.", "As a test of the program alone, VASP made r²SCAN+rVV10 single points on the same structures for 1099 steps of smaller fragments without spin. Its barriers differed from our DFT code's by a mean 0.004 eV (0.6% of their mean size), and by at most 0.03."], "outcome": "The top is a saddle that was converged on DFT's forces, with a negative curvature along its mode. DFT relaxations from its two sides gave the structures before and after it. Those could stop at 0.05 eV/Å, so either may be a shelf and no true minimum.", "top_above_the_reactants_eV": {"rev-vdW-DF2": 0.85, "r²SCAN+rVV10": 0.88, "optB88-vdW": 0.84, "RPBE": 0.96, "range": "0.12 eV, 14% of their mean size (0.04 eV without RPBE)"}, "reaction_energy_eV": {"rev-vdW-DF2": 0.29, "r²SCAN+rVV10": 0.32, "optB88-vdW": 0.31, "RPBE": 0.36, "range": "0.07 eV, 22% of their mean size (0.03 eV without RPBE)", "signs": "agree"}, "rates": {"about": "By transition-state theory, at kT/h over the highest in free energy of the top and the two sides, with no tunnelling, diffusion or count of equivalent paths. Where two fragments meet, a constant is per site, and is to be multiplied by both coverages. The adsorbate's atoms vibrate harmonically on a rigid slab, with imaginary modes and those under 50 cm⁻¹ raised to that, which understates the entropy of what is loosely bound.", "°C": [200, 300, 400], "forward": {"rev-vdW-DF2_zero_point_change_to_the_top_eV": -0.07, "rev-vdW-DF2_prefactor_over_the_top_at_300_°C_per_s": "6.5e+11", "log10_rate_constant_per_s": {"rev-vdW-DF2": [3.5, 5.0, 6.0], "r²SCAN+rVV10": [3.2, 4.7, 5.8], "optB88-vdW": [3.6, 5.0, 6.0], "RPBE": [2.4, 4.0, 5.2], "range": [1.2, 1.0, 0.8], "range_without_RPBE": [0.4, 0.3, 0.2]}}, "backward": {"rev-vdW-DF2_zero_point_change_to_the_top_eV": -0.05, "rev-vdW-DF2_prefactor_over_the_top_at_300_°C_per_s": "9.2e+12", "log10_rate_constant_per_s": {"rev-vdW-DF2": [7.5, 8.5, 9.2], "r²SCAN+rVV10": [7.4, 8.4, 9.2], "optB88-vdW": [7.8, 8.7, 9.4], "RPBE": [7.0, 8.1, 8.9], "range": [0.8, 0.6, 0.5], "range_without_RPBE": [0.4, 0.3, 0.2]}}}, "in_rev-vdW-DF2": {"apart": {"hfac*": "O to 2 Ru (×2); C to 1 Ru (×2); C to 2 Ru", "NH3*": "N to 1 Ru", "NH2*": "N to 2 Ru", "Hhfac*": "O to 1 Ru (×2); C to 1 Ru (×3)"}, "along_the_path": {"before": {"eV_against_the_top_on_the_structures_mesh": -1.04, "parting_N15–H16_Å": 1.04, "forming_O6–H16_Å": 1.82, "bonded": "O to 2 Ru; C to 1 Ru (×3); O to 1 Ru; N to 1 Ru"}, "top": {"eV_against_the_top_on_the_structures_mesh": 0.0, "parting_N15–H16_Å": 1.89, "forming_O6–H16_Å": 1.01, "bonded": "O to 2 Ru; C to 1 Ru (×3); O to 1 Ru; N to 1 Ru"}, "after": {"eV_against_the_top_on_the_structures_mesh": -0.66, "parting_N15–H16_Å": 3.01, "forming_O6–H16_Å": 1.02, "bonded": "O to 1 Ru (×2); C to 1 Ru (×3); N to 2 Ru"}}, "at_the_top": {"bonds_to_the_slab_Å": {"O1–Ru(s)": [2.12, 2.33], "C2–Ru(s)": [2.16], "C3–Ru(s)": [2.32], "C5–Ru(s)": [2.15], "O6–Ru(s)": [2.23], "N15–Ru(s)": [2.04]}, "own_bonds_Å": {"O1–C2": 1.4, "C2–C3": 1.47, "C3–C5": 1.45, "C5–O6": 1.43, "C5–C7": 1.52, "C7–F8": 1.37, "C7–F9": 1.35, "C7–F10": 1.35, "C2–C11": 1.53, "C11–F12": 1.36, "C11–F13": 1.36, "C11–F14": 1.35}, "bader_charge_e": -1.38, "bader_charges_e": {"O1": -1.0, "C2": 0.43, "C3": -0.11, "C5": 0.36, "O6": -1.06, "C7": 1.73, "F8": -0.64, "F9": -0.64, "F10": -0.61, "C11": 1.73, "F12": -0.64, "F13": -0.62, "F14": -0.64, "N15": -1.09}, "work_function_eV": {"clean": 5.29, "with_it": 5.2}, "d_band_centre_of_the_bonded_atoms_when_clean_eV": -1.46, "largest_move_of_a_slab_atom_Å": 0.13, "wavenumbers_cm-1": "207i 48 54 59 62 73 85 103 151 155 193 220 233 237 303 310 337 369 385 410 449 464 469 495 512 544 553 567 604 639 678 719 722 728 766 816 877 930 956 1026 1051 1081 1087 1107 1144 1170 1218 1248 1398 1471 2906 3058 3289 3419", "structure_Å": "O1 0.00 0.00 1.75; C2 1.16 -0.73 1.99; C3 1.05 -2.19 2.13; H4 1.93 -2.63 2.62; C5 -0.07 -3.10 2.12; O6 -1.47 -2.79 2.13; C7 0.07 -4.31 3.04; F8 -0.74 -5.34 2.65; F9 1.33 -4.79 3.09; F10 -0.29 -4.00 4.31; C11 1.98 -0.09 3.11; F12 2.26 1.22 2.87; F13 1.29 -0.12 4.28; F14 3.15 -0.73 3.32; N15 -2.89 -0.36 1.97; H16 -1.77 -1.84 2.30; H17 -3.67 -0.17 2.61; H18 -2.08 0.20 2.26; Ru(s) -0.65 -0.81 -0.10; Ru(s) 0.66 1.45 0.04; Ru(s) 2.07 -0.90 0.04; Ru(s) 0.66 -3.25 0.11; Ru(s) -2.03 -3.22 0.02; Ru(s) -3.38 -0.85 0.04"}}, "notes": ["Whatever has over nine atoms other than H is in a wider cell than the rest. Each energy is taken against its own cell's clean slab."], "notes_on_the_results": {"doubts": ["The minimum just before the top, with the reactants side by side, lies 0.19 eV below them apart, so the barrier from there is that much higher."]}, "run_times": ["a search for a fragment's poses with the learned potential PET-MAD (114 atoms): 372 s on 16 vCPUs (AMD EPYC).", "a search for a step's saddles with the learned potential PET-MAD (118 atoms): 2,928 s on 16 vCPUs (Intel Xeon).", "rev-vdW-DF2 search for a saddle and its ends in our DFT code, with the learned potential PET-MAD choosing the steps, 2 runs (118 atoms): 1,207 to 1,551 s each on 16 vCPUs (AMD EPYC).", "rev-vdW-DF2 relaxation of a slab in our DFT code (100 atoms): 82 s on 16 vCPUs (AMD EPYC).", "rev-vdW-DF2 single point on a slab in our DFT code, with a search for lower electronic states, 2 runs (100 atoms): 47 to 779 s each on 16 vCPUs (AMD EPYC).", "r²SCAN+rVV10 single point on a slab in our DFT code, with a search for lower electronic states, 2 runs (100 to 118 atoms): 266 to 409 s each on 16 vCPUs (AMD EPYC).", "optB88-vdW single point on a slab in our DFT code, with a search for lower electronic states, 2 runs (100 to 118 atoms): 78 to 152 s each on 16 vCPUs (AMD EPYC).", "RPBE single point on a slab in our DFT code, with a search for lower electronic states, 2 runs (100 to 118 atoms): 54 to 115 s each on 16 vCPUs (AMD EPYC).", "searches for saddles and their ends with a learned potential, and not DFT (118 atoms): 30 s on one shared H100.", "a run of our DFT code that needed more memory (118 atoms): 825 s on 16 vCPUs (AMD EPYC).", "rev-vdW-DF2 single point on a slab in our DFT code, with a search for lower electronic states (118 atoms): 667 s on 32 vCPUs (Intel Xeon).", "rev-vdW-DF2 force constants of an adsorbate by finite differences in our DFT code, 3 runs (118 atoms): 1,246 to 4,393 s each on 16 vCPUs (AMD EPYC, Intel Xeon)."]}